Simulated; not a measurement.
{"formula": "Ba2ZnBiAs", "space_group": "P2_1/m", "property": "effective masses", "method": {"name": "r²SCAN+rVV10 without spin–orbit coupling or phonons, as the bare bands' conductivity masses, averaged over each edge's carriers at 300 K", "program": "The DFT code and BoltzTraP2 26.3.1", "known_error": "Without spin–orbit coupling, masses in compounds of Tl, Pb, Bi, Po or At can be far off, and in our tests on two lead chalcogenides were about four times the measured ones or more."}, "notes": ["A carrier's mass is the harmonic mean over directions.", "The distance to the next band is the least at one k-point, among the states within 0.1 eV of the edge.", "Spin–orbit coupling on its heavy atoms can change the masses markedly.", "The remaining notes are on the crystal's structure and ground state.", "Without spin–orbit coupling, the gap in r²SCAN+rVV10 of a compound of Pb, Bi or Po can be far wider than the real one, as it is in PbTe and Bi₂Te₃.", "With spin–orbit coupling a gap in r²SCAN+rVV10 is usually too narrow, so it needn't be nearer the real one than the gap without."], "values": {"electron_mass_mₑ": 0.38, "electron_masses_by_direction_mₑ": {"along b": 0.19, "at 8° from the normal to the bc plane": 0.69, "at 8° from c": 0.78}, "electron_density_of_states_mass_mₑ": 0.76, "effective_density_of_conduction_states_at_300_K_per_cm3": 1.6e+19, "conduction_bottom_at": "Γ", "distance_to_the_next_conduction_band_eV": 0.0, "hole_mass_mₑ": 0.18, "hole_masses_by_direction_mₑ": {"along b": 0.069, "at 7° from c": 0.52, "at 7° from the normal to the bc plane": 1.4}, "hole_density_of_states_mass_mₑ": 0.33, "effective_density_of_valence_states_at_300_K_per_cm3": 4.8e+18, "valence_top_at": "Γ", "distance_to_the_next_valence_band_eV": 0.43}, "structure": {"cell": {"a": 7.86, "b": 4.691, "c": 10.046, "beta": 106.4}, "sites": [["Ba", "2e", 0.1993, 0.25, 0.3982], ["Ba", "2e", 0.2369, 0.25, 0.9682], ["Zn", "2e", 0.5179, 0.25, 0.7378], ["Bi", "2e", 0.6798, 0.25, 0.3036], ["As", "2e", 0.8286, 0.25, 0.8261]], "relaxed_in": "r²SCAN+rVV10", "starting_structure": "a calculated one from the Alexandria database"}, "ground_state": {"method": "r²SCAN+rVV10", "program": "dft", "energy_above_hull_meV_per_atom": 26, "magnetic_order": "none"}, "run_times": {"this_property": ["r²SCAN+rVV10 single point with band energies, 6 runs (10 atoms, 60 k-points): from 15 s (bands at 46 k-points) to 24 s (bands at 320 k-points) on 16 vCPUs (AMD EPYC), summing to 1.9 min.", "BoltzTraP2, band interpolation and Boltzmann transport (10 atoms, 4 bands, 787 irreducible k-points): 20 s on 4 vCPUs (Intel Xeon).", "Together these used 31 vCPU-minutes."]}}